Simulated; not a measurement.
{"formula": "NiTi2O5", "space_group": "C2/c", "property": "orbital make-up of the electronic states", "method": {"name": "r²SCAN+U (U = 2.4 eV on Ni and 1.4 eV on Ti), with Löwdin's projections of the states", "program": "our DFT code", "known_error": "In our tests on eleven compounds of Cr to Ni, VASP's U, which acts on other orbitals than our DFT code's, gave the d states 1 to 9 points more of the valence edge, in one made the lowest empty state another band's, and moved the d states' centre up by up to 0.4 eV and the anion's p down by up to 0.6 in the five where those were compared, while another choice of orbitals often changes a share by 10 to 60% of itself."}, "notes": ["Our DFT code projects the states on free atoms' orbitals, made orthogonal by Löwdin's method, and our own script averages over energy, so counts and shares are approximate.", "A shell's centre is the mean energy of the middle 80% of its filled states, over all its element's atoms, and its marks are the means around their 10% and 90% points. Its count includes its share of the bonds, so a formally empty shell has one too.", "What a shell has below the lowest energy that is counted, as in the 2s bands of N, O and F, is left out, so its count can be short.", "Energies are from the valence-band top, and states are counted down to −12 eV. A shell may have gaps between its marks, so its centre is a mean and needn't be a level. Weight in a distant band can pull a mark far out, and the centre too.", "The U lowers the filled states of the shell that it acts on and raises the empty ones, so these figures depend on its size.", "The shares of the highest filled and the lowest empty state are means over any states that are degenerate with them. Those within 0.3 eV can differ, since a flatter band nearby can outweigh that state.", "The rest of the states lies in shells that aren't named, such as most elements' outer s, or in no orbital, as between the atoms. Most metals' empty p shells aren't projected on, so their neighbours' counts and shares take in part of that weight.", "The remaining notes are on the crystal's structure and ground state.", "In our tests on oxides of divalent Mn or Ni, the gap in r²SCAN with a U was mostly too narrow, by up to 1.8 eV.", "r²SCAN+U can choose the wrong magnetic order, or give one to a crystal that really has none."], "values": {"filled_shells": {"Ni 3d": {"electrons_per_atom": 8.2, "centre_eV": -2.45, "lower_mark_eV": -5.1, "upper_mark_eV": -0.7}, "Ti 3d": {"electrons_per_atom": 1.9, "centre_eV": -3.62, "lower_mark_eV": -5.2, "upper_mark_eV": -1.4}, "O 2p": {"electrons_per_atom": 5.0, "centre_eV": -2.92, "lower_mark_eV": -5.0, "upper_mark_eV": -0.8}}, "shares_within_0.3_eV_of_the_valence_band_top_percent": {"O 2p": 66, "Ni 3d": 27, "Ti 3d": 5, "the rest": 3}, "shares_within_0.3_eV_of_the_conduction_band_bottom_percent": {"Ti 3d": 89, "O 2p": 6, "Ni 3d": 3, "the rest": 2}, "shares_of_the_highest_filled_state_percent": {"O 2p": 76, "Ni 3d": 19, "Ti 3d": 3, "the rest": 3}, "shares_of_the_lowest_empty_state_percent": {"Ti 3d": 87, "O 2p": 5, "Ni 3d": 4, "the rest": 3}}, "structure": {"cell": {"a": 10.058, "b": 5.075, "c": 7.018, "beta": 110.77}, "sites": [["Ni", "4a", 0, 0, 0], ["Ti", "8f", 0.1339, 0.4853, 0.2213], ["O", "4e", 0, 0.2134, 0.25], ["O", "8f", 0.0857, 0.3525, 0.945], ["O", "8f", 0.1933, 0.1705, 0.6623]], "relaxed_in": "r²SCAN+U (U = 2.4 eV on Ni and 1.4 eV on Ti)", "starting_structure": "a calculated one from the Open Quantum Materials Database"}, "ground_state": {"method": "r²SCAN+U", "program": "our DFT code", "energy_above_hull_meV_per_atom": 18, "magnetic_order": "antiferromagnetic"}, "run_times": {"this_property": ["Our DFT code, r²SCAN+U single point with density of states (32 atoms, 60 k-points, 594-point k-mesh for the density of states, spin-polarised): 2.4 min on 16 vCPUs (AMD EPYC)."]}}